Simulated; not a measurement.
{"formula": "Pd2CuAg2", "space_group": "C2/c", "property": "plasma frequency and Fermi velocity", "method": {"name": "r²SCAN", "program": "The DFT code and BoltzTraP2 26.3.1", "known_error": "In our tests on 28 metals, its plasma frequencies missed the measured ones by 13% in the median and were mostly too high, most of all in the magnets Fe and FeSn, at 1.7 and 2.6 times the measured."}, "notes": ["BoltzTraP2 interpolated the bands from 8621 irreducible k-points. The sums over the Fermi surface are at 300 K, without spin–orbit coupling. The plasma frequency is Drude's, unscreened. All electrons are taken to have one mean free path λ, which isn't calculated. Correlations that make electrons heavier are left out."], "structure": {"cell": {"a": 12.37, "b": 4.776, "c": 5.38, "beta": 106.73}, "sites": [["Pd", "8f", 0.0948, 0.092, 0.4506], ["Cu", "4e", 0, 0.5933, 0.25], ["Ag", "8f", 0.1956, 0.4127, 0.1482]], "relaxed_in": "r²SCAN", "starting_structure": "a calculated one from the Alexandria database"}, "values": {"plasma_frequency_eV": 5.49, "rms_fermi_velocity_1e5_m_per_s": 7.49, "resistivity_times_mean_free_path_1e-16_ohm_m2": 12.7, "lowest_plasma_frequency_eV": 5.36, "highest_plasma_frequency_eV": 5.62, "resistivity_times_mean_free_path_along_best_axis_1e-16_ohm_m2": 12.0, "resistivity_times_mean_free_path_along_worst_axis_1e-16_ohm_m2": 13.1}, "ground_state": {"method": "r²SCAN", "program": "dft", "energy_above_hull_meV_per_atom": 62, "magnetic_order": "none"}, "notes_on_the_results": {"notes": ["The plasma frequency is 5.62 eV along b, 5.48 at 18° from the normal to the ab plane and 5.36 at 18° from a, with a root mean square of 5.49. On their own k-mesh, these sums have 0.31 states per eV and atom at the Fermi level.", "The resistivity times λ is 12.0 × 10⁻¹⁶ Ω m² at 5° from c, 12.9 along b and 13.1 at 5° from the normal to the bc plane, with a harmonic mean of 12.7."]}, "run_times": {"this_property": ["r²SCAN single point with band energies, 22 runs (10 atoms, 320 k-points): from 13 s (bands at 146 k-points) to 57 s (bands at 538 k-points) on 16 vCPUs, summing to 11 min.", "BoltzTraP2, band interpolation and Boltzmann transport, 4 runs (10 atoms, 6 bands): from 10 s (146 irreducible k-points) to 48 s (2,806 irreducible k-points) on 4 vCPUs (Intel Xeon), summing to 86 s.", "BoltzTraP2, band interpolation and Boltzmann transport (10 atoms, 6 bands, 8,621 irreducible k-points): 3.3 min on 32 vCPUs (AMD EPYC).", "Together these used 4.7 vCPU-hours."]}}